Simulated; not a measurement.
{"formula": "RhSi", "space_group": "P2_1/c", "property": "Seebeck coefficient against doping and temperature", "of": {"carriers": "holes"}, "method": {"name": "Boltzmann equation at a constant relaxation time, on r²SCAN's bands with spin–orbit coupling", "program": "The DFT code and BoltzTraP2 26.3.1", "known_error": "In our tests on six undoped semimetals at 300 K, it had the wrong sign in four, and missed the measured coefficients by 9 to 177 μV/K. In later tests with the DFT code on ScAs and WSi₂, whose bands overlap by over 1 eV, it had the right signs, and missed their small coefficients by up to 7 μV/K. Our only test on a doped crystal whose bands overlap by over 0.1 eV in r²SCAN was Cu₃SbSe₄, which is really a semiconductor, and there it missed measured coefficients by up to 340 μV/K."}, "notes": ["BoltzTraP2 interpolated the bands from 630 k-points that symmetry leaves distinct, and misses further points near the edges by about 1 meV.", "Each mass is that of one parabolic band with as many holes and the same conductivity or Seebeck coefficient. Those are of the holes alone, and count the undoped crystal's own among them.", "The values without an axis are for grains of all orientations side by side. In so low a symmetry the axes are the conductivity's principal ones, which are found anew at each doping and temperature.", "While one sign of carrier conducts, the coefficient depends on how the relaxation time changes with energy, and not on its length. The second set of values has scattering in proportion to the density of states, which in doped crystals missed measurements by more, nearly always falling short, and sometimes had the wrong sign. Among undoped semimetals it had the measured sign in CoSi, NbP, NbAs, TaAs and ScAs, but on r²SCAN's bands not in Fe₂VAl.", "Doping only moves the Fermi level in the static crystal's bands, which is crude at 10²¹ per cm³. Phonon drag and polarons are left out, and whether the crystal can be so doped or so heated isn't calculated.", "The remaining notes are on the crystal's structure and ground state.", "A real form can lie above another if it is made at high pressure or temperature. DFT can also misrank two forms, as r²SCAN puts rutile above anatase, and hcp Co above bcc."], "caution": "Some of these results are doubtful; see the notes after them.", "structure": {"cell": {"a": 4.563, "b": 4.567, "c": 5.584, "beta": 114.92}, "sites": [["Rh", "4e", 0.2, 0.1432, 0.3802], ["Si", "4e", 0.2851, 0.646, 0.5555]], "relaxed_in": "r²SCAN", "starting_structure": "a measured one from the Crystallography Open Database"}, "values": {"net_doping_per_cm3": [1e+18, 1e+19, 1e+20, 1e+21], "seebeck_coefficient_microvolt_per_K": {"300 K": [-4, -4, -2, 19], "600 K": [-14, -14, -8, 30], "900 K": [-20, -19, -14, 36]}, "seebeck_coefficient_with_scattering_by_density_of_states_microvolt_per_K": {"300 K": [7, 7, 6, 10], "600 K": [19, 19, 19, 11], "900 K": [21, 21, 21, 9]}, "seebeck_coefficient_by_axis_microvolt_per_K": {"best conducting": {"300 K": [-8, -7, -2, 19], "600 K": [-21, -20, -11, 33], "900 K": [-32, -31, -22, 40]}, "second": {"300 K": [-19, -19, -20, 18], "600 K": [-34, -34, 19, 31], "900 K": [15, 15, 16, 34]}, "third": {"300 K": [20, 20, 20, 17], "600 K": [17, 18, -33, 22], "900 K": [-37, -37, -34, 28]}}, "conductivity_over_relaxation_time_1e18_per_ohm_m_s": {"300 K": [39, 39, 39, 49], "600 K": [42, 42, 42, 50], "900 K": [47, 47, 47, 52]}, "conductivity_over_relaxation_time_by_axis_1e18_per_ohm_m_s": {"best conducting": {"300 K": [53, 53, 53, 75], "600 K": [58, 58, 57, 75], "900 K": [65, 65, 64, 75]}, "second": {"300 K": [35, 35, 33, 47], "600 K": [35, 34, 35, 48], "900 K": [41, 41, 41, 51]}, "third": {"300 K": [29, 30, 31, 25], "600 K": [34, 34, 33, 28], "900 K": [36, 36, 35, 32]}}, "undoped_seebeck_coefficient_microvolt_per_K": {"300 K": -4, "600 K": -14, "900 K": -20}, "undoped_seebeck_coefficient_with_scattering_by_density_of_states_microvolt_per_K": {"300 K": 7, "600 K": 19, "900 K": 21}, "undoped_seebeck_coefficient_by_axis_microvolt_per_K": {"best conducting": {"300 K": -8, "600 K": -21, "900 K": -32}, "second": {"300 K": -19, "600 K": -34, "900 K": 15}, "third": {"300 K": 20, "600 K": 17, "900 K": -37}}, "undoped_conductivity_over_relaxation_time_1e18_per_ohm_m_s": {"300 K": 39, "600 K": 42, "900 K": 47}, "undoped_conductivity_over_relaxation_time_by_axis_1e18_per_ohm_m_s": {"best conducting": {"300 K": 53, "600 K": 58, "900 K": 65}, "second": {"300 K": 35, "600 K": 35, "900 K": 41}, "third": {"300 K": 29, "600 K": 34, "900 K": 36}}, "undoped_carriers_of_each_sign_per_cm3": {"300 K": 3.3e+20, "600 K": 3.8e+20, "900 K": 4.7e+20}, "fermi_level_below_the_valence_band_top_eV": {"300 K": [0.24, 0.24, 0.26, 0.45], "600 K": [0.25, 0.25, 0.27, 0.44], "900 K": [0.26, 0.27, 0.28, 0.43]}, "conductivity_mass_in_electron_masses": {"300 K": [0.45, 0.45, 0.46, 0.59], "600 K": [0.48, 0.48, 0.49, 0.61], "900 K": [0.53, 0.53, 0.54, 0.66]}, "seebeck_mass_in_electron_masses": {"300 K": [0.69, 0.69, 0.7, 0.74], "600 K": [0.71, 0.71, 0.72, 0.77], "900 K": [0.74, 0.74, 0.75, 0.83]}, "highest_power_factor_over_relaxation_time_1e10_W_per_m_K2_s": {"300 K": 1.7, "600 K": 4.6, "900 K": 6.6}, "doping_at_that_power_factor_per_cm3": {"300 K": 1e+21, "600 K": 1e+21, "900 K": 1e+21}, "seebeck_coefficient_at_that_power_factor_microvolt_per_K": {"300 K": 19, "600 K": 30, "900 K": 36}, "overlap_of_these_bands_eV": 0.41}, "ground_state": {"method": "r²SCAN", "program": "dft", "energy_above_hull_meV_per_atom": 24, "magnetic_order": "none"}, "notes_on_the_results": {"notes": ["The undoped crystal's own electrons and holes change the coefficient by 10 μV/K or more up to 10²⁰ per cm³ at 300 K, up to 10²¹ at 600 K and up to 10²¹ at 900 K, and the second set's often at heavier doping and lower temperature too. Those values, of which some even have their sign reversed, hang on the overlap, and on giving electrons and holes the same relaxation time. HSE06 gives these bands no gap.", "The bands have an overlap of 0.41 eV, against an overlap of 0.42 eV without spin–orbit coupling. A narrow gap or an overlap can change much with the method, and these results with it.", "Within 0.3 eV of their top, the valence bands have maxima at a point near k = (0.2, 0, −0.56) (2 valleys). Here k is in the reciprocal axes of the conventional cell. Valleys with a barrier of under 15 meV between them count as one.", "If the real crystal has a gap, even HSE06 may leave it too narrow or closed, since the structure was relaxed without one, which can move the bonds that set it.", "The undoped values hang on the overlap, and the coefficient above all on the assumption that electrons and holes have the same relaxation time. At 300, 600 and 900 K the two sets disagree even in its sign, so the bands alone don't settle it.", "The highest power factor is sought among the dopings of 10¹⁷ to 10²¹ per cm³ that give the coefficient the carriers' own sign, and leave the Fermi level within 0.5 eV of the overlap. At 300, 600 and 900 K it is still rising at one of those limits. At 300, 600 and 900 K its coefficient is under 100 μV/K in size, so the carriers' own conduction of heat would leave a poor thermoelectric.", "The remaining notes are on the crystal's structure and ground state.", "The crystal lies 24 meV per atom above another structure of this formula, one from the Materials Project in space group Pnma."]}, "run_times": {"this_property": ["r²SCAN+SOC single point with band energies, 3 runs (8 atoms, 504 k-points): from 17 s (bands at 108 k-points) to 31 s (bands at 265 k-points) on 16 vCPUs (AMD EPYC), summing to 79 s.", "BoltzTraP2, band interpolation and Boltzmann transport (8 atoms, 8 bands, 630 irreducible k-points): 8 s on 4 vCPUs (AMD EPYC).", "BoltzTraP2, band interpolation and search for valleys (8 atoms, 8 bands, 630 irreducible k-points): 6 s on 4 vCPUs (AMD EPYC).", "Together these used 22 vCPU-minutes."]}}